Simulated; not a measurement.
{"formula": "Rb2GeCl6", "space_group": "Fm-3m", "property": "Bader charges", "method": {"name": "r²SCAN+rVV10, with Bader's analysis of the density", "program": "our DFT code", "known_error": "In our tests on over 100 crystals, our DFT code's and VASP's mean charges of an element differed by 0.01 e in the median, and by about 0.3 e at most, in perchlorates, where our DFT code's match a calculation with all the electrons."}, "notes": ["A Bader charge is not an oxidation state: in a salt it's usually smaller, and in an alloy it also counts how the atoms share the space.", "Our own script averages the atoms' charges, and gives any maximum of the density on a bond between two like atoms of a non-metal or metalloid to those atoms.", "The remaining notes are on the crystal's structure and ground state.", "The gap of a halide in r²SCAN+rVV10 is typically 25 to 35% too narrow, by our tests."], "structure": {"cell": {"a": 9.821}, "sites": [["Rb", "8c", 0.25, 0.25, 0.25], ["Ge", "4a", 0, 0, 0], ["Cl", "24e", 0.235, 0, 0]], "relaxed_in": "r²SCAN+rVV10", "starting_structure": "a calculated one, made by putting other elements into a structure from the Materials Project or the Crystallography Open Database and relaxing it with the learned potential PET-OMat"}, "values": {"mean_charges_e": {"Rb": 0.88, "Ge": 1.93, "Cl": -0.61}, "mean_basin_volumes_Å3": {"Rb": 26.3, "Ge": 8.8, "Cl": 29.2}}, "ground_state": {"method": "r²SCAN+rVV10", "program": "our DFT code", "energy_above_hull_meV_per_atom": 0, "magnetic_order": "none"}, "run_times": {"this_property": ["Our DFT code, r²SCAN+rVV10 single point with Bader charges (9 atoms, 6×6×6 k-mesh): 16 s on 4 vCPUs (Intel Xeon)."]}}